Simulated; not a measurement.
{"formula": "Rh2Al9", "space_group": "P2_1/c", "property": "lattice thermal conductivity", "of": {"temperature_K": 600}, "method": {"name": "the phonons' Boltzmann equation with three-phonon, four-phonon and isotope scattering but none by electrons, and wave-like tunnelling between branches, on forces from r²SCAN", "program": "The DFT code, phono3py 4.13 and FourPhonon 1.3, with our own scripts for the force constants", "known_error": "In our test on six metals, against the lattice's part in published calculations that have the electrons' scattering, three came within 15% and three were about 2 to 4 times too high, and four carbides and nitrides that we checked for their high values were 4 to 9 times too high."}, "notes": ["The conductivity is a mean over directions, for the perfect lattice as it is at 0 K, whether or not that survives to this temperature.", "The force constants were fitted to the forces in 70 randomly displaced supercells, without the long-range forces of Born charges, which need a gap.", "In r²SCAN the crystal has no gap, or one of under 0.1 eV. Heat that electrons carry, which is most of a good metal's, is left out, and so is their scattering of phonons. In our test, InAs, InSb and black phosphorus, whose calculated gaps are under 0.1 eV, came within 13% of their measured conductivities. Cu, TiC and θ-TaN came within 15% of the lattice's part in published calculations that have that scattering, but W was 4 times as high. Al was about 2 to 3.5 times as high as published even without it. TiN, HfN, TaC and NbC, which were checked for their high values, were 4 to 9 times as high as published lattice parts.", "The strongest bonds set the cubic forces' share, which says little of a loosely held atom.", "The carriers' medians are weighted by the heat that each mode carries, and that of the free path needn't be the product of the other two. These medians follow whichever modes still carry the heat, so more scattering can raise them.", "Branches are counted from the lowest at each wavevector.", "The phonons' mesh has 315 wavevectors, and a listed mode's share of the heat is that of all its equivalent wavevectors together. The modes nearest Γ also stand for the longer waves that the mesh misses, so their shares, and those of the lowest frequencies, depend on the mesh. The four-phonon rates are sampled at random, so the lifetime and share of a mode that is scattered mostly that way can be far off.", "Tunnelling between branches is in the conductivity, and is left out of the shares of the heat and of the medians.", "The grains' walls are taken to scatter every phonon. The values by axis within one grain have the bulk crystal's tunnelling.", "An element's sites are numbered in the order in which the structure lists them.", "The heat capacity and the diffusivity too are the vibrations' alone.", "The supercells' electrons are smeared by 0.2 eV, which weakens any anomaly that comes from the Fermi surface.", "Wavevectors q are in the reciprocal axes of the conventional cell."], "caution": "Some of these results are doubtful; see the notes after them.", "structure": {"cell": {"a": 6.322, "b": 6.423, "c": 8.677, "beta": 95.14}, "sites": [["Rh", "4e", 0.2638, 0.1229, 0.8313], ["Al", "2a", 0, 0, 0], ["Al", "4e", 0.0966, 0.7121, 0.2264], ["Al", "4e", 0.2133, 0.1065, 0.5396], ["Al", "4e", 0.3883, 0.6956, 0.4965], ["Al", "4e", 0.4018, 0.0225, 0.2698]], "relaxed_in": "r²SCAN", "starting_structure": "a measured one from the Crystallography Open Database"}, "values": {"conductivity_W_per_m_K": 1.4, "conductivity_by_axis_W_per_m_K": {"a": 1.4, "b": 1.4, "c": 1.4}, "principal_conductivities_W_per_m_K": [1.2, 1.4, 1.6], "isotopically_pure_conductivity_W_per_m_K": 1.4, "conductivity_in_100_nm_grains_W_per_m_K": 1.2, "conductivity_by_axis_within_one_100_nm_grain_W_per_m_K": {"a": 1.2, "b": 1.2, "c": 1.2}, "frequency_below_which_heat_is_carried_in_100_nm_grains_cm-1": {"50%": 66, "90%": 166}, "percent_of_heat_by_the_lowest_three_branches_in_100_nm_grains": 60, "lattice_thermal_diffusivity_mm2_per_s": 0.54, "isochoric_heat_capacity_MJ_per_m3_K": 2.52, "heat_carriers": {"median_free_path_nm": 12, "median_speed_km_per_s": 3.8, "median_lifetime_ps": 2.6, "percent_of_heat_capacity_that_carries_half_the_heat": 0.3}, "frequency_below_which_heat_is_carried_cm-1": {"50%": 53, "90%": 151}, "percent_of_heat_by_frequency_cm-1": {"0 to 25": 5, "25 to 50": 33, "50 to 75": 26, "75 to 100": 13, "100 to 125": 10, "125 to 150": 4, "150 to 175": 3, "175 to 200": 2, "200 to 225": 1, "over 225": 4}, "percent_of_heat_by_branch": {"1": 18, "2": 27, "3": 21, "4": 11, "5": 3, "6": 2, "7 to 66": 18}, "modes_that_carry_the_most_heat": [{"branch": 3, "at": "q = (0, 1/7, 0)", "equivalent_wavevectors": 2, "frequency_cm-1": 52, "speed_km_per_s": 6.8, "lifetime_ps": 7.3, "percent_of_heat": 5.5}, {"branch": 3, "at": "q = (1/9, 0, 0)", "equivalent_wavevectors": 2, "frequency_cm-1": 42, "speed_km_per_s": 7.0, "lifetime_ps": 8.9, "percent_of_heat": 5.2}, {"branch": 3, "at": "q = (0, 0, 1/5)", "equivalent_wavevectors": 2, "frequency_cm-1": 53, "speed_km_per_s": 6.7, "lifetime_ps": 5.4, "percent_of_heat": 4.1}, {"branch": 2, "at": "q = (1/9, 1/7, 0)", "equivalent_wavevectors": 4, "frequency_cm-1": 40, "speed_km_per_s": 4.0, "lifetime_ps": 7.8, "percent_of_heat": 3.3}, {"branch": 2, "at": "q = (0, 1/7, 1/5)", "equivalent_wavevectors": 4, "frequency_cm-1": 44, "speed_km_per_s": 3.9, "lifetime_ps": 7.3, "percent_of_heat": 3.0}, {"branch": 1, "at": "q = (1/9, 0, 0)", "equivalent_wavevectors": 2, "frequency_cm-1": 22, "speed_km_per_s": 3.7, "lifetime_ps": 18, "percent_of_heat": 2.9}, {"branch": 2, "at": "q = (1/9, 0, −1/5)", "equivalent_wavevectors": 2, "frequency_cm-1": 40, "speed_km_per_s": 4.1, "lifetime_ps": 11, "percent_of_heat": 2.7}, {"branch": 4, "at": "q = (0, 1/7, 1/5)", "equivalent_wavevectors": 4, "frequency_cm-1": 74, "speed_km_per_s": 6.2, "lifetime_ps": 2.2, "percent_of_heat": 2.4}], "heat_capacity_weighted_anharmonic_linewidth_percent_of_frequency": 7.5, "cubic_forces_at_classical_thermal_displacements_percent_of_harmonic": 24, "four_phonon_percent_of_heat_carrying_phonons_scattering": 18, "tunnelling_percent_of_conductivity": 34}, "ground_state": {"method": "r²SCAN", "program": "dft", "energy_above_hull_meV_per_atom": 0, "magnetic_order": "none"}, "notes_on_the_results": {"notes": ["The direction of the lowest principal value lies 42° from the normal to b and c.", "The conductivity would be 20% higher without four-phonon scattering, and unchanged in the relaxation-time approximation.", "Our own correction for the longest sound waves, which phono3py's mesh samples poorly, gives 13% of the conductivity.", "Tunnelling isn't calculated again for the mean values without four-phonon scattering, with one isotope of each element and in grains, but is held at 0.47 W/(m K).", "By the fitted force constants, the lowest optical mode at Γ is 58 cm⁻¹, with 97% of its kinetic energy on Al (62% on Al1 and 15% on Al2); and the lowest mode of the waves that double the cell, at q = (1/2, 0, 0), is 59 cm⁻¹, with 97% of its kinetic energy on Al (65% on Al1 and 21% on Al2).", "At 600 K its phonons are strongly damped. Heat then also shifts their frequencies, which is left out, and can change the value by a third or more.", "A separate calculation of its harmonic spectrum, by frozen waves, found no imaginary mode at its own wavevectors."]}, "run_times": {"this_property": ["Drawing of randomly displaced supercells: 2 s on 4 vCPUs (AMD EPYC).", "r²SCAN single point, 74 runs: from 15 s (66 atoms, 18 k-points) to 1.7 min (110 atoms, 48 k-points) on 16 vCPUs (AMD EPYC), summing to 38 min.", "phono3py and FourPhonon, phonon Boltzmann transport with three-phonon scattering and randomly sampled four-phonon processes, after a fit of force constants to given forces (22 atoms, 315 three-phonon q-points): 6.4 min on 16 vCPUs (AMD EPYC).", "Together these used 12 vCPU-hours."]}}